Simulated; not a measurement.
{"formula": "Zn3WN4", "space_group": "I-42m", "property": "orbital make-up of the electronic states", "method": {"name": "r²SCAN, with Löwdin's projections of the states", "program": "our DFT code", "known_error": "In our tests on 61 crystals, our DFT code and VASP agreed within 0.05 eV on a centre and 1 point on a share nine times in ten, but another choice of orbitals often changes a share by 10 to 60% of itself, and typically moves a centre by 0.1 eV, or by 0.3 for an early metal's d and 0.7 for a metal's p."}, "notes": ["Our DFT code projects the states on free atoms' orbitals, made orthogonal by Löwdin's method, and our own script averages over energy, so counts and shares are approximate.", "A shell's centre is the mean energy of the middle 80% of its filled states, over all its element's atoms, and its marks are the means around their 10% and 90% points. Its count includes its share of the bonds, so a formally empty shell has one too.", "What a shell has below the lowest energy that is counted, as in the 2s bands of N, O and F, is left out, so its count can be short.", "In our tests against measurement (in arXiv:1505.05245 and arXiv:2007.11150), r²SCAN put the d states of Zn and Cd 1.6 to 3.2 eV too high.", "Energies are from the valence-band top, and states are counted down to −12 eV, or −17 for Zn 3d. A shell may have gaps between its marks, so its centre is a mean and needn't be a level. Weight in a distant band can pull a mark far out, and the centre too.", "The shares of the highest filled and the lowest empty state are means over any states that are degenerate with them. Those within 0.3 eV can differ, since a flatter band nearby can outweigh that state.", "The rest of the states lies in shells that aren't named, such as most elements' outer s, or in no orbital, as between the atoms. At the lowest empty state it is so large that the named shells are a poor description. Most metals' empty p shells aren't projected on, so their neighbours' counts and shares take in part of that weight.", "These states are calculated without spin–orbit coupling, which would split W 5d.", "The remaining notes are on the crystal's structure and ground state.", "The gap in r²SCAN is typically 20 to 30% too narrow, by our tests."], "caution": "The crystal's structure or ground state is in some doubt; see the notes after the results.", "values": {"filled_shells": {"Zn 3d": {"electrons_per_atom": 9.9, "centre_eV": -5.5, "lower_mark_eV": -6.2, "upper_mark_eV": -3.6}, "W 5d": {"electrons_per_atom": 3.6, "centre_eV": -3.86, "lower_mark_eV": -6.2, "upper_mark_eV": -1.9}, "N 2p": {"electrons_per_atom": 4.5, "centre_eV": -2.91, "lower_mark_eV": -6.0, "upper_mark_eV": -0.5}}, "shares_within_0.3_eV_of_the_valence_band_top_percent": {"N 2p": 83, "Zn 3d": 12, "W 5d": 1, "the rest": 4}, "shares_within_0.3_eV_of_the_conduction_band_bottom_percent": {"W 5d": 55, "N 2p": 10, "Zn 3d": 1, "the rest": 34}, "shares_of_the_highest_filled_state_percent": {"N 2p": 85, "Zn 3d": 12, "the rest": 3}, "shares_of_the_lowest_empty_state_percent": {"W 5d": 48, "N 2p": 6, "Zn 3d": 2, "the rest": 44}}, "structure": {"cell": {"a": 4.615, "c": 9.114}, "sites": [["Zn", "2a", 0, 0, 0], ["Zn", "4d", 0, 0.5, 0.25], ["W", "2b", 0, 0, 0.5], ["N", "8i", 0.2341, 0.2341, 0.3813]], "relaxed_in": "r²SCAN", "starting_structure": "a calculated one from the Alexandria database"}, "ground_state": {"method": "r²SCAN", "program": "our DFT code", "energy_above_hull_meV_per_atom": 11, "magnetic_order": "none"}, "notes_on_the_results": {"notes": ["The remaining notes are on the crystal's structure and ground state.", "The crystal lies 11 meV per atom above another structure of this formula, one from the Materials Project in space group Pmn2_1."]}, "run_times": {"this_property": ["Our DFT code, r²SCAN single point with density of states (8 atoms, 6×6×6 k-mesh, 14×14×14 k-mesh for the density of states): 10 s on 16 vCPUs (AMD EPYC)."]}}